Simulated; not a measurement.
{"formula": "Mg4AgSn", "space_group": "C2/c", "property": "optical response and colour of a metal", "method": {"name": "r²SCAN", "program": "dft", "known_error": "In our tests on 21 metals, its reflectance near 633 nm missed the measured one by 4 percentage points in the median, but by 19 to 28 in copper, TiN and AuAl₂, and in an earlier test by 38 in VN."}, "notes": ["The spectrum is that of independent particles, without local fields or spin–orbit coupling. The free electrons' damping isn't calculated, but taken as 0.1 eV. The transitions between bands are smeared by 0.1 eV, and their lifetimes, which would smooth peaks and dips, are left out.", "A reflectance is a flat surface's at normal incidence, and the colour is that of its mirror reflection in daylight. They and ε are means over polarisations. The film is free-standing and has that mean ε, and the sunlight is AM1.5G. The sphere is far smaller than the wavelength, and a value for a range is a mean over photon energy.", "The lowest plasmon is taken as the first energy at which ε₁ rises through zero with an ε₂ under 2, or under 5 if that zero is sharp. The strongest peak of energy loss can lie far higher. Over 8 eV ε₁ often grazes zero, so the plasmon can be many eV wide, and another zero could have counted. Its energy hasn't been tested against measurement."], "values": {"unscreened_plasma_energy_of_free_electrons_eV": 4.58, "least_unscreened_plasma_energy_over_polarisations_eV": 3.81, "polarisation_of_plasmon_and_onset": "in the direction in which the crystal conducts best", "lowest_plasmon_eV": 11.3, "interband_onset_eV": null, "reflectance_percent": {"450 nm": 77, "550 nm": 75, "633 nm": 75, "650 nm": 75}, "permittivity_at_633_nm": {"ε1": -22, "ε2": 27}, "interband_ε2": {"0.5 eV": 99, "0.75 eV": 72, "1 eV": 58, "1.25 eV": 52, "1.5 eV": 46, "2 eV": 25, "3 eV": 8.7, "5 eV": 1.7}, "plasmonic_quality_−ε1/ε2_at_633_nm": 0.83, "colour_CIELAB": {"L*": 90, "a*": 0, "b*": -1, "C*": 1}, "sunlight_absorbed_by_an_opaque_piece_percent": 25, "daylight_through_a_10_nm_film_percent": 16, "width_of_hyperbolic_range_eV": 0.0, "absorption_of_a_small_sphere_in_water_um2_per_um3": {"400 to 700 nm": 9.4, "700 to 1350 nm": 2.7}, "mean_interband_ε2_from_800_to_2500_nm": 62}, "structure": {"cell": {"a": 8.093, "b": 12.541, "c": 5.56, "beta": 109.87}, "sites": [["Mg", "8f", 0.1066, 0.1813, 0.0576], ["Mg", "8f", 0.2045, 0.4115, 0.3577], ["Ag", "4e", 0, 0.0016, 0.25], ["Sn", "4e", 0, 0.6234, 0.25]], "relaxed_in": "r²SCAN", "starting_structure": "a calculated one from the Alexandria database"}, "ground_state": {"method": "r²SCAN", "program": "dft", "energy_above_hull_meV_per_atom": 93, "magnetic_order": "none"}, "notes_on_the_results": {"notes": ["The free electrons' plasma energy is 4.58 eV (5.3 nearly perpendicular to the bc plane, 4.5 at 5° from c and 3.8 along b). The plasmon is given for light polarised in the direction in which the crystal conducts best. With the transitions between bands, the lowest plasmon lies at 11.30 eV, where that polarisation's ε₁ rises through zero and ε₂, with the free electrons' part, is 0.38.", "For light polarised in the direction in which the crystal conducts best, the ε₂ of the transitions between bands is already over 1 at 0.3 eV, the lowest energy that is looked at, so no onset is given. A clear window, in which it stays under 1 just above the plasmon, is looked for only where the plasmon lies under 5 eV.", "At 633 nm, depending on the polarisation, the reflectance runs from 74 to 77%, a contrast of 3 points.", "The absorption of a small sphere of it in water has no strong, clear peak between 0.5 and 5 eV, but rises to 246 μm² per μm³ by 5 eV. The sphere's plasmon needs ε₁ near −3.5 and a small ε₂.", "From 0.58 eV to 0.85 eV, ε₁ is negative for one polarisation and positive for another. But to count as hyperbolic it has to be larger in size than ε₂ in both, and no such range is 0.05 eV wide. Within that stretch it comes nearest at 0.72 eV, where ε is −60 + 74i nearly perpendicular to the bc plane and 8.5 + 77i along b."]}, "run_times": {"this_property": ["r²SCAN single point with independent-particle optics (12 atoms, 216 k-points, 108-point k-mesh for the optics, 149 bands, k·p interpolation between the k-points): 43 s on 16 vCPUs (AMD EPYC)."]}}